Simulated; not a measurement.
{"material": "amorphous SiO₂/largely crystalline HfO₂ with an oxide layer of 75% Sr and 25% Eu", "family": "dipole layers between amorphous silica and largely crystalline hafnia", "design": {"dopant": "Eu", "codopant": "Sr", "share": 75}, "added_cations_1e14_per_cm2": {"Eu": 1.81, "Sr": 5.44}, "method": "Learned potentials made this structure. NEP89 quenched the two films, and PET-MAD relaxed them, and then, with every mass set to 25 u, melted the middle of the stack at 5000 K, held it at 3200 K for 4.5 ps, cooled it to 1400 K in 9 ps and then to 100 K, and relaxed it. r²SCAN in VASP at 420 eV (PAW, Γ point, dipole correction) then relaxed it for up to 12 steps, towards 0.12 eV/Å. Atoms tagged 0 stayed where the potentials put them, and those tagged 2 moved as one body. A threshold shift is the vacuum step of a blank, which is the same stack with a layer of HfO₂, less this stack's. The learned potential is poor for open 4f shells, so it melted Y in place of Eu, and only the DFT relaxation tells the two apart. There Eu is trivalent, with its 4f electrons held in the core, so their levels are left out of the gap. Our DFT code has no PAW file of Eu, Gd or Yb with 4f in the core, so VASP calculated these cells. The undoped ones are our DFT code's.", "check_against_measurements": "This method missed its check: for six elements, differences between mean shifts were 0.32 V off, where 0.25 was allowed and predicting no change gives 0.44. That supports a large change's direction, and not its size. The other quantities are unchecked. No measured shift was compared for Eu. Measured with Sr alone, in other stacks: the most negative of five caps of unknown dose (Kirsch et al., Applied Physics Letters, 2008), whose shifts were 0.25 to 0.6 V in size (Sivasubramani et al., VLSI Symposium 2007).", "limits": "There is no silicon channel, gate metal or fixed charge, and the layer was put at the interface by hand. The potentials have no explicit long-range electrostatics. PET-MAD's energies favour large dipoles more than r²SCAN's do, so it probably exaggerates differences between layers. The slab's free faces can set its gap. The melt's height is fixed by an assumed volume for each oxide, which the added thickness mostly repeats.", "note": "This is one small glass. Its step scatters from glass to glass by 0.6 to 1.2 V, depending on the layer, so only the mean of many is a prediction. A state's shares are of its weight inside VASP's PAW spheres, and another division would give other shares.", "zero_of_the_shifts": "The blank only adds HfO₂ to HfO₂, which should shift nothing, yet its vacuum step lies 0.26 ± 0.05 V from that of the stack with no layer, for an unknown cause. So the zero of these shifts is unsure by about that much, and those from the blank were mostly more negative than the measured ones.", "threshold_shift_of_all_cells_V": {"mean": -1.008, "standard_error": 0.083, "cells": 128, "mean_from_the_stack_with_no_layer": -0.743}, "r2SCAN": {"vacuum_step_hafnia_less_silica_eV": -0.962, "slab_gap_eV": 4.137, "highest_filled_state_shares": {"Si": 0.0, "O": 0.92, "Hf": 0.07, "Sr": 0.0, "Eu": 0.0}, "lowest_empty_state_shares": {"Si": 0.0, "O": 0.15, "Hf": 0.83, "Sr": 0.0, "Eu": 0.02}, "threshold_shift_V": -0.655, "largest_force_left_eV_per_angstrom": 0.293, "dopants": {"Eu": {"effective_coordination_number": 5.53, "oxygen_bond_angstrom": 2.294, "share_of_its_oxygens_on_Si": 0.25, "share_of_its_oxygens_on_Hf": 0.83}, "Sr": {"effective_coordination_number": 4.72, "oxygen_bond_angstrom": 2.521, "share_of_its_oxygens_on_Si": 0.54, "share_of_its_oxygens_on_Hf": 0.73}}, "Si_O_Si_bridges": 40, "oxygens_on_one_Si": 16, "O_O_bonds": 0}, "structure_from_the_learned_potentials": {"cell_angstrom": [10.5, 10.5, 29.0], "elements": "Si O Si O O O O O O Si O O O O Si Si O Si O Si O O O O Si O Si Si O O Si O O Si Si Si O O O Si O Si O O O Si Si Si Si O O O O O O O O O O O Si Si O O Si O O Si O O O O Hf O O O O O O O O O O O Hf Hf Hf O Hf O O O O O Hf Hf O O Hf O Hf O O O Hf O O O O Hf Hf O O Hf O O O O Hf Hf O O Hf Hf O O Hf O O Hf O O O Hf Hf O O O Hf O Hf O Hf O Sr Eu Sr O O O O O O O O Sr Sr O Sr Sr Eu", "tags": "11101010110010101110000110000110000010011010110111100110111000100001110011112122211211121222111221212222121122212221211121121112211112211221222211111111111111111", "positions_angstrom": [[2.964, 9.635, 11.467], [10.486, 1.007, 10.315], [6.4, 7.923, 16.548], [9.895, 1.526, 6.125], [7.407, 3.334, 10.198], [2.95, 8.216, 5.403], [3.598, 9.257, 12.872], [3.954, 6.67, 8.828], [9.333, 10.135, 12.304], [0.22, 0.285, 11.813], [7.539, 0.433, 5.357], [5.524, 9.154, 5.328], [6.545, 9.345, 17.32], [8.316, 4.594, 7.769], [6.954, 8.925, 10.688], [4.426, 3.384, 8.651], [1.339, 9.631, 11.668], [7.217, 4.442, 8.992], [1.933, 2.624, 10.336], [0.412, 2.685, 6.668], [1.203, 8.597, 7.314], [1.874, 0.763, 8.292], [1.94, 2.366, 6.252], [5.845, 4.047, 12.529], [8.196, 6.327, 11.038], [10.326, 4.081, 6.103], [7.068, 9.426, 5.798], [8.041, 10.284, 8.398], [0.317, 2.795, 8.297], [5.737, 8.33, 9.825], [3.358, 2.219, 11.107], [9.375, 7.399, 7.348], [2.1, 6.208, 6.897], [9.219, 7.242, 5.731], [4.06, 9.236, 6.058], [2.875, 1.327, 7.102], [7.413, 7.511, 15.382], [3.12, 4.274, 8.322], [8.546, 5.795, 5.406], [1.641, 6.129, 13.476], [6.573, 9.311, 12.198], [1.636, 7.568, 6.124], [8.194, 7.909, 10.755], [5.764, 4.244, 8.298], [7.219, 5.801, 9.856], [6.75, 2.991, 11.698], [8.265, 1.59, 6.234], [4.315, 8.216, 9.078], [0.568, 6.661, 10.464], [4.49, 2.96, 10.203], [7.558, 10.229, 9.914], [0.289, 7.352, 5.198], [3.415, 0.221, 6.059], [9.714, 5.757, 10.73], [3.222, 8.73, 10.143], [9.588, 9.929, 8.062], [1.521, 4.471, 13.644], [3.429, 0.625, 10.994], [0.707, 1.373, 12.874], [7.849, 1.303, 7.812], [10.303, 8.498, 8.112], [2.657, 5.803, 8.372], [1.47, 5.807, 9.446], [7.112, 9.356, 7.43], [8.732, 4.411, 6.225], [4.313, 8.902, 7.609], [8.168, 8.371, 5.197], [1.028, 1.735, 9.3], [1.312, 6.637, 11.893], [0.144, 8.005, 9.638], [4.19, 2.051, 7.748], [7.878, 3.098, 5.732], [4.017, 2.438, 17.104], [8.009, 3.882, 16.062], [0.779, 6.468, 19.948], [9.704, 1.02, 17.913], [0.716, 4.293, 23.802], [6.409, 6.61, 17.688], [4.217, 4.293, 23.802], [0.717, 9.542, 23.803], [9.469, 1.884, 21.793], [4.326, 0.728, 20.161], [2.464, 1.244, 17.661], [7.717, 9.541, 23.802], [0.649, 10.036, 17.827], [3.612, 4.025, 14.117], [6.004, 6.972, 19.76], [4.218, 9.542, 23.802], [2.71, 7.431, 19.608], [5.968, 9.859, 21.983], [5.966, 1.886, 21.793], [9.468, 9.858, 21.982], [7.386, 8.46, 19.741], [3.637, 3.162, 19.086], [7.592, 0.503, 12.796], [2.466, 8.391, 23.373], [4.214, 7.102, 23.74], [5.596, 1.367, 17.927], [9.468, 3.142, 23.375], [9.857, 8.617, 18.304], [4.218, 5.727, 22.272], [7.72, 4.292, 23.803], [7.72, 7.1, 23.743], [4.219, 1.852, 23.75], [9.36, 7.204, 19.524], [2.467, 4.611, 21.984], [7.486, 0.753, 20.073], [4.004, 2.168, 15.137], [9.468, 4.606, 21.98], [5.968, 3.141, 23.376], [9.468, 8.391, 23.374], [5.276, 5.027, 14.97], [0.718, 7.1, 23.747], [4.219, 0.48, 22.277], [2.462, 7.137, 21.789], [4.281, 5.974, 20.216], [0.718, 1.851, 23.748], [4.69, 8.501, 19.499], [7.686, 4.75, 17.763], [6.042, 10.014, 19.21], [2.469, 1.889, 21.795], [8.112, 2.8, 12.718], [9.577, 1.957, 19.62], [2.468, 3.143, 23.377], [0.656, 0.586, 20.135], [2.074, 9.075, 18.857], [2.397, 1.728, 19.658], [5.969, 4.609, 21.985], [5.968, 7.135, 21.791], [4.481, 5.697, 16.789], [7.682, 5.812, 20.102], [7.987, 3.18, 18.958], [7.638, 0.174, 14.635], [7.719, 0.477, 22.275], [0.717, 5.728, 22.273], [0.725, 3.057, 19.404], [5.581, 4.19, 17.738], [7.718, 1.85, 23.745], [0.719, 0.479, 22.276], [9.323, 5.853, 18.016], [7.72, 5.726, 22.273], [9.471, 7.134, 21.791], [5.968, 8.392, 23.373], [2.469, 9.863, 21.986], [9.548, 8.571, 14.722], [7.25, 4.645, 14.11], [1.1, 4.889, 17.811], [6.164, 1.502, 11.778], [0.751, 9.884, 15.913], [3.311, 2.768, 12.584], [3.11, 4.256, 16.27], [7.849, 6.034, 12.567], [2.975, 6.402, 17.925], [3.276, 6.121, 13.678], [0.672, 6.905, 14.444], [2.395, 0.389, 14.415], [5.196, 7.608, 13.569], [4.874, 7.62, 16.032], [7.703, 1.325, 16.621], [0.055, 3.499, 12.015], [5.794, 2.691, 19.721]]}, "structure_after_r2SCAN": {"cell_angstrom": [10.5, 10.5, 29.0], "elements": "Si O Si O O O O O O Si O O O O Si Si O Si O Si O O O O Si O Si Si O O Si O O Si Si Si O O O Si O Si O O O Si Si Si Si O O O O O O O O O O O Si Si O O Si O O Si O O O O Hf O O O O O O O O O O O Hf Hf Hf O Hf O O O O O Hf Hf O O Hf O Hf O O O Hf O O O O Hf Hf O O Hf O O O O Hf Hf O O Hf Hf O O Hf O O Hf O O O Hf Hf O O O Hf O Hf O Hf O Sr Eu Sr O O O O O O O O Sr Sr O Sr Sr Eu", "tags": "11101010110010101110000110000110000010011010110111100110111000100001110011112122211211121222111221212222121122212221211121121112211112211221222211111111111111111", "positions_angstrom": [[2.955, 9.698, 11.407], [10.48, 1.035, 10.3], [6.357, 8.464, 16.298], [9.895, 1.526, 6.125], [7.367, 3.391, 10.207], [2.95, 8.216, 5.403], [3.637, 9.401, 12.802], [3.954, 6.67, 8.828], [9.355, 10.204, 12.297], [0.243, 0.328, 11.798], [7.539, 0.433, 5.357], [5.524, 9.154, 5.328], [6.449, 9.893, 17.059], [8.316, 4.594, 7.769], [6.954, 9.022, 10.643], [4.426, 3.384, 8.651], [1.34, 9.669, 11.613], [7.21, 4.464, 8.974], [1.929, 2.67, 10.301], [0.412, 2.685, 6.668], [1.203, 8.597, 7.314], [1.874, 0.763, 8.292], [1.94, 2.366, 6.252], [5.755, 4.137, 12.501], [8.191, 6.469, 10.894], [10.326, 4.081, 6.103], [7.068, 9.426, 5.798], [8.041, 10.284, 8.398], [0.317, 2.795, 8.297], [5.699, 8.379, 9.868], [3.343, 2.266, 11.083], [9.375, 7.399, 7.348], [2.1, 6.208, 6.897], [9.219, 7.242, 5.731], [4.06, 9.236, 6.058], [2.875, 1.327, 7.102], [7.416, 7.978, 15.2], [3.12, 4.274, 8.322], [8.546, 5.795, 5.406], [1.672, 6.263, 13.468], [6.657, 9.399, 12.164], [1.636, 7.568, 6.124], [8.212, 8.032, 10.512], [5.764, 4.244, 8.298], [7.209, 5.86, 9.771], [6.689, 3.063, 11.694], [8.265, 1.59, 6.234], [4.303, 8.222, 9.076], [0.565, 6.719, 10.47], [4.496, 3.008, 10.211], [7.501, 10.352, 9.893], [0.289, 7.352, 5.198], [3.415, 0.221, 6.059], [9.691, 5.824, 10.676], [3.188, 8.75, 10.108], [9.588, 9.929, 8.062], [1.608, 4.607, 13.551], [3.41, 0.68, 10.9], [0.766, 1.441, 12.817], [7.849, 1.303, 7.812], [10.303, 8.498, 8.112], [2.657, 5.803, 8.372], [1.521, 5.843, 9.516], [7.112, 9.356, 7.43], [8.732, 4.411, 6.225], [4.313, 8.902, 7.609], [8.168, 8.371, 5.197], [1.029, 1.743, 9.292], [1.166, 6.793, 11.959], [0.171, 8.043, 9.627], [4.19, 2.051, 7.748], [7.878, 3.098, 5.732], [4.08, 2.962, 16.898], [8.243, 4.405, 15.95], [0.755, 7.104, 19.659], [9.781, 1.655, 17.627], [0.725, 4.94, 23.498], [6.35, 7.164, 17.447], [4.226, 4.94, 23.498], [0.726, 10.189, 23.499], [9.478, 2.531, 21.489], [4.338, 1.348, 19.888], [2.502, 1.816, 17.439], [7.726, 10.188, 23.498], [0.739, 10.656, 17.618], [3.807, 4.286, 13.886], [6.004, 7.636, 19.477], [4.227, 10.188, 23.498], [2.679, 7.914, 19.29], [5.977, 10.506, 21.679], [5.975, 2.533, 21.489], [9.477, 10.505, 21.678], [7.399, 9.094, 19.452], [3.708, 3.781, 18.792], [7.634, 0.598, 12.757], [2.476, 9.038, 23.069], [4.223, 7.748, 23.436], [5.652, 1.91, 17.693], [9.477, 3.789, 23.071], [9.859, 9.273, 17.986], [4.227, 6.373, 21.968], [7.728, 4.939, 23.499], [7.729, 7.747, 23.439], [4.228, 2.499, 23.445], [9.354, 7.87, 19.222], [2.476, 5.258, 21.68], [7.504, 1.391, 19.781], [4.32, 2.581, 14.967], [9.477, 5.253, 21.676], [5.977, 3.788, 23.072], [9.477, 9.038, 23.07], [5.37, 5.479, 14.748], [0.726, 7.747, 23.442], [4.228, 1.126, 21.973], [2.471, 7.784, 21.485], [4.306, 6.581, 19.915], [0.727, 2.498, 23.444], [4.682, 9.111, 19.191], [7.731, 5.384, 17.549], [5.996, 10.646, 18.95], [2.478, 2.536, 21.49], [8.078, 2.932, 12.684], [9.624, 2.6, 19.319], [2.476, 3.79, 23.073], [0.702, 1.242, 19.839], [2.078, 9.581, 18.597], [2.373, 2.475, 19.392], [5.978, 5.256, 21.68], [5.977, 7.782, 21.487], [4.501, 6.197, 16.531], [7.688, 6.449, 19.789], [8.085, 3.851, 18.749], [7.742, 0.386, 14.586], [7.728, 1.123, 21.971], [0.726, 6.375, 21.969], [0.751, 3.718, 19.042], [5.676, 4.73, 17.421], [7.727, 2.497, 23.441], [0.728, 1.126, 21.972], [9.294, 6.591, 17.671], [7.729, 6.373, 21.969], [9.48, 7.781, 21.487], [5.976, 9.038, 23.068], [2.478, 10.51, 21.681], [9.698, 8.814, 14.889], [7.344, 4.902, 13.996], [0.983, 5.562, 17.062], [6.124, 1.574, 11.82], [0.914, 10.329, 15.74], [3.282, 2.82, 12.555], [3.217, 4.674, 15.969], [7.756, 6.326, 12.42], [2.952, 6.88, 17.596], [3.307, 6.334, 13.477], [0.803, 6.923, 14.64], [2.655, 0.695, 14.305], [5.286, 7.76, 13.373], [4.844, 8.107, 15.755], [7.757, 1.826, 16.398], [0.126, 3.564, 11.992], [5.882, 3.35, 19.463]]}, "run_times": ["melt and quench of 2 cells with the learned potential PET-MAD, 64 runs (161 atoms): 1,931 to 5,747 s each on 4 vCPUs (AMD EPYC, Intel Xeon).", "r²SCAN relaxation in VASP, 128 runs (161 atoms): 1,063 to 5,224 s each on 16 vCPUs (AMD EPYC, Intel Xeon).", "HSE06 single point in VASP, 4 runs (161 atoms): 1,303 to 2,457 s each on 16 vCPUs (AMD EPYC, Intel Xeon)."]}